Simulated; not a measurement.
{"formula": "PtCuAu", "space_group": "Cmcm", "property": "Mössbauer parameters", "of": {"nucleus": "197Au"}, "method": {"name": "r²SCAN", "program": "dft", "known_error": "Those of linear gold(I) were 11 to 38% too small, and those of square-planar gold(III) up to 1.9 mm/s off, most of all where the measured one is near zero."}, "notes": ["Spin–orbit coupling is left out, which can move the gradients at and beside Pt and Au. In our tests it moved some heavy elements' by next to nothing, and Bi's in Bi₂Se₃ by over half."], "structure": {"cell": {"a": 3.754, "b": 11.889, "c": 4}, "sites": [["Pt", "4c", 0, 0.2467, 0.25], ["Cu", "4c", 0, 0.589, 0.25], ["Au", "4c", 0, 0.9208, 0.25]], "relaxed_in": "r²SCAN", "starting_structure": "a calculated one from the Alexandria database"}, "values": {"sites": {"Au": {"isomer_shift_mm_per_s": null, "quadrupole_splitting_mm_per_s": 0.91, "Vzz_1e21_V_per_m2": 8.0, "asymmetry": 0.66, "Vzz_axis": "along a"}}}, "ground_state": {"method": "r²SCAN", "program": "dft", "energy_above_hull_meV_per_atom": 63, "magnetic_order": "none"}, "notes_on_the_results": {"notes": ["The parameters are for atoms at rest. Velocities are for the γ ray of 77.3 keV. The splitting has the sign of eQVzz, for the ground level's tabulated quadrupole moment Q of +547 mb (Stone, IAEA, INDC(NDS)-0833, 2021).", "At Au the isomer shift comes out as +0.81 mm/s.", "By Löwdin's projections in the DFT code, Au's d orbitals hold 9.72 electrons, and dxy + dx²−y² − (dxz + dyz)/2 − dz² is −0.02, with z along the axis of Vzz. These counts move charge from anions to cations, so they compare only between sites with like neighbours, and to about 0.03 electron. A positive imbalance makes Vzz more positive, but uneven p orbitals, which aren't counted, often outweigh it.", "The isomer shift is against a source in Pt, from the density at the nucleus by a straight line that is fitted to the measured shifts of 12 sites. It misses those by nearly a fifth of their range, so the shift isn't given as a value."]}, "run_times": {"this_property": ["r²SCAN single point with electric field gradients (6 atoms, 4,500 k-points): 1.9 min on 4 vCPUs (Intel Xeon).", "r²SCAN single point with electric field gradients on a coarser k-mesh as a check (6 atoms, 2,112 k-points): 23 s on 4 vCPUs (Intel Xeon).", "r²SCAN single point (6 atoms, 972 k-points): 57 s on 4 vCPUs (Intel Xeon).", "Together these used 13 vCPU-minutes."]}}